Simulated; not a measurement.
{"series": "Core levels after adsorption of Ta(NMe2)5 on hydroxylated amorphous oxides", "what_changes": "the oxide", "about": "These values are gathered from the members' own records, and the series may have further members that aren't given here. A pair of members is compared in the methods that have both. The methods disagree on it if two put it in opposite orders, each by more than any stated margin, and it's otherwise too close to tell if one is within that margin. Signs are counted likewise. A percentage is null where the mean size is within the margin. Agreement between methods doesn't show that they're right.", "quantities": [{"quantity": "Ta 4f7/2 binding energy from the clean face's vacuum level, in eV", "methods_and_checks": ["Plane-wave PAW DFT in VASP 6.6.1, as the difference of total energies with and without a core hole, corrected on a surface for the hole's periodic images. Each functional takes the same structure, which r²SCAN+rVV10 in our DFT code relaxed, mostly from a learned potential's proposal. Each element's binding energies are tied to one measured line, so the functionals' agreement on their size shows little, and it's their changes between members that test them. The runs have a frozen core, and on our test molecules r²SCAN's 2p shifts of Al, Si, P and S were on average 6 to 7% larger than all-electron PySCF's, by up to 0.6 eV, and some metals' were off by as large a share or more. A small shift whose initial- and final-state parts nearly cancel can be off by a larger one. A member with unlike atoms of an element gives the sort that its note names. Unless the quantity names an element, that atom can be of another element from one member to the next, as the one that binds comes first. Outside metals each face has its own zero, its vacuum level, so a change of binding energy between faces includes that of their potentials, and spectra wouldn't show it as it stands. Members can differ in their site and coverage, and their own records have the known errors."], "members": [{"member": "amorphous Al₂O₃ with 7.2 OH per nm²", "note": "4f7/2 of Ta in Ta(NMe2)5, bonded to 5 N, and to O of the surface; its own record has a doubt; its sort is unchecked against measurements", "r²SCAN": 29.46, "HSE06": 29.43, "PBEsol": 28.89}, {"member": "amorphous SiO₂ with 4.1 OH per nm²", "note": "4f7/2 of Ta in Ta(NMe2)5 (which has no bond to the surface), bonded to 5 N; its sort is unchecked against measurements", "r²SCAN": 29.46, "HSE06": 29.4, "PBEsol": 28.94}, {"member": "amorphous InGaZnO₄ with 6.9 OH per nm²", "note": "4f7/2 of Ta in Ta(NMe2)5, bonded to 5 N, and to O of the surface; its sort is unchecked against measurements", "r²SCAN": 29.55, "HSE06": 29.57, "PBEsol": 28.95}, {"member": "amorphous HfO₂ with 6.7 OH per nm²", "note": "4f7/2 of Ta in Ta(NMe2)5, bonded to 5 N, and to O of the surface; its sort is unchecked against measurements", "r²SCAN": 29.4, "HSE06": 29.43, "PBEsol": 28.83}], "agreement": {"margin": 0.1, "all methods": {"on_each_member's_sign": {"agree": 4, "disagree": 0}, "on_each_pair's_order": {"agree": 1, "disagree": 0, "too_close_to_tell": 5}}, "HSE06 against r²SCAN": {"on_each_member's_sign": {"agree": 4, "disagree": 0}, "on_each_pair's_order": {"agree": 1, "disagree": 0, "too_close_to_tell": 5}, "mean_difference": -0.01, "mean_absolute_difference_as_percent_of_the_mean_size": 0.1, "mean_absolute_difference_in_changes_between_members_as_percent_of_their_mean_size": null}, "PBEsol against r²SCAN": {"on_each_member's_sign": {"agree": 4, "disagree": 0}, "on_each_pair's_order": {"agree": 1, "disagree": 0, "too_close_to_tell": 5}, "mean_difference": -0.565, "mean_absolute_difference_as_percent_of_the_mean_size": 1.9, "mean_absolute_difference_in_changes_between_members_as_percent_of_their_mean_size": null}}}, {"quantity": "shift from free Ta(NMe2)5's Ta bonded to 5 N, in eV", "methods_and_checks": ["Plane-wave PAW DFT in VASP 6.6.1, as the difference of total energies with and without a core hole, corrected on a surface for the hole's periodic images. Each functional takes the same structure, which r²SCAN+rVV10 in our DFT code relaxed, mostly from a learned potential's proposal. Each element's binding energies are tied to one measured line, so the functionals' agreement on their size shows little, and it's their changes between members that test them. The runs have a frozen core, and on our test molecules r²SCAN's 2p shifts of Al, Si, P and S were on average 6 to 7% larger than all-electron PySCF's, by up to 0.6 eV, and some metals' were off by as large a share or more. A small shift whose initial- and final-state parts nearly cancel can be off by a larger one. A member with unlike atoms of an element gives the sort that its note names. Unless the quantity names an element, that atom can be of another element from one member to the next, as the one that binds comes first. Outside metals each face has its own zero, its vacuum level, so a change of binding energy between faces includes that of their potentials, and spectra wouldn't show it as it stands. Members can differ in their site and coverage, and their own records have the known errors."], "members": [{"member": "amorphous Al₂O₃ with 7.2 OH per nm²", "note": "4f7/2 of Ta in Ta(NMe2)5, bonded to 5 N, and to O of the surface; counted from free Ta(NMe2)5's Ta bonded to 5 N; its own record has a doubt; its sort is unchecked against measurements", "r²SCAN": 0.08, "HSE06": 0.09, "PBEsol": -0.01}, {"member": "amorphous SiO₂ with 4.1 OH per nm²", "note": "4f7/2 of Ta in Ta(NMe2)5 (which has no bond to the surface), bonded to 5 N; counted from free Ta(NMe2)5's Ta bonded to 5 N; its sort is unchecked against measurements", "r²SCAN": 0.08, "HSE06": 0.06, "PBEsol": 0.04}, {"member": "amorphous InGaZnO₄ with 6.9 OH per nm²", "note": "4f7/2 of Ta in Ta(NMe2)5, bonded to 5 N, and to O of the surface; counted from free Ta(NMe2)5's Ta bonded to 5 N; its sort is unchecked against measurements", "r²SCAN": 0.17, "HSE06": 0.23, "PBEsol": 0.05}, {"member": "amorphous HfO₂ with 6.7 OH per nm²", "note": "4f7/2 of Ta in Ta(NMe2)5, bonded to 5 N, and to O of the surface; counted from free Ta(NMe2)5's Ta bonded to 5 N; its sort is unchecked against measurements", "r²SCAN": 0.02, "HSE06": 0.09, "PBEsol": -0.07}], "agreement": {"margin": 0.1, "all methods": {"on_each_member's_sign": {"agree": 0, "disagree": 0, "too_close_to_tell": 4}, "on_each_pair's_order": {"agree": 1, "disagree": 0, "too_close_to_tell": 5}}, "HSE06 against r²SCAN": {"on_each_member's_sign": {"agree": 1, "disagree": 0, "too_close_to_tell": 3}, "on_each_pair's_order": {"agree": 1, "disagree": 0, "too_close_to_tell": 5}, "mean_difference": 0.03, "mean_absolute_difference_as_percent_of_the_mean_size": null, "mean_absolute_difference_in_changes_between_members_as_percent_of_their_mean_size": null}, "PBEsol against r²SCAN": {"on_each_member's_sign": {"agree": 0, "disagree": 0, "too_close_to_tell": 4}, "on_each_pair's_order": {"agree": 1, "disagree": 0, "too_close_to_tell": 5}, "mean_difference": -0.085, "mean_absolute_difference_as_percent_of_the_mean_size": null, "mean_absolute_difference_in_changes_between_members_as_percent_of_their_mean_size": null}}}, {"quantity": "N 1s binding energy from the clean face's vacuum level, in eV", "methods_and_checks": ["Plane-wave PAW DFT in VASP 6.6.1, as the difference of total energies with and without a core hole, corrected on a surface for the hole's periodic images. Each functional takes the same structure, which r²SCAN+rVV10 in our DFT code relaxed, mostly from a learned potential's proposal. Each element's binding energies are tied to one measured line, so the functionals' agreement on their size shows little, and it's their changes between members that test them. The runs have a frozen core, and on our test molecules r²SCAN's 2p shifts of Al, Si, P and S were on average 6 to 7% larger than all-electron PySCF's, by up to 0.6 eV, and some metals' were off by as large a share or more. A small shift whose initial- and final-state parts nearly cancel can be off by a larger one. A member with unlike atoms of an element gives the sort that its note names. Unless the quantity names an element, that atom can be of another element from one member to the next, as the one that binds comes first. Outside metals each face has its own zero, its vacuum level, so a change of binding energy between faces includes that of their potentials, and spectra wouldn't show it as it stands. Members can differ in their site and coverage, and their own records have the known errors."], "members": [{"member": "amorphous Al₂O₃ with 7.2 OH per nm²", "note": "1s of N in Ta(NMe2)5, bonded to 2 C and Ta, and to Al of the surface; its own record has a doubt; its sort is unchecked against measurements", "r²SCAN": 403.13, "HSE06": 403.21, "PBEsol": 403.23}, {"member": "amorphous SiO₂ with 4.1 OH per nm²", "note": "1s of N in Ta(NMe2)5 (which has no bond to the surface), bonded to 2 C and Ta; the mean of 4 at 402.75 and 1 at 403.70 in r²SCAN; its sort is unchecked against measurements", "r²SCAN": 402.94, "HSE06": 402.98, "PBEsol": 403.07}, {"member": "amorphous InGaZnO₄ with 6.9 OH per nm²", "note": "1s of N in Ta(NMe2)5, bonded to 2 C and Ta, and to Ga of the surface; its sort is unchecked against measurements", "r²SCAN": 402.97, "HSE06": 403.07, "PBEsol": 403.07}, {"member": "amorphous HfO₂ with 6.7 OH per nm²", "note": "1s of N in Ta(NMe2)5, bonded to 2 C and Ta, and to Hf of the surface; its sort is unchecked against measurements", "r²SCAN": 402.59, "HSE06": 402.72, "PBEsol": 402.7}], "agreement": {"margin": 0.1, "all methods": {"on_each_member's_sign": {"agree": 4, "disagree": 0}, "on_each_pair's_order": {"agree": 5, "disagree": 0, "too_close_to_tell": 1}}, "HSE06 against r²SCAN": {"on_each_member's_sign": {"agree": 4, "disagree": 0}, "on_each_pair's_order": {"agree": 5, "disagree": 0, "too_close_to_tell": 1}, "mean_difference": 0.0875, "mean_absolute_difference_as_percent_of_the_mean_size": 0.0, "mean_absolute_difference_in_changes_between_members_as_percent_of_their_mean_size": 17.6}, "PBEsol against r²SCAN": {"on_each_member's_sign": {"agree": 4, "disagree": 0}, "on_each_pair's_order": {"agree": 5, "disagree": 0, "too_close_to_tell": 1}, "mean_difference": 0.11, "mean_absolute_difference_as_percent_of_the_mean_size": 0.0, "mean_absolute_difference_in_changes_between_members_as_percent_of_their_mean_size": 6.1}}}, {"quantity": "shift from free Ta(NMe2)5's N bonded to 2 C and Ta, in eV", "methods_and_checks": ["Plane-wave PAW DFT in VASP 6.6.1, as the difference of total energies with and without a core hole, corrected on a surface for the hole's periodic images. Each functional takes the same structure, which r²SCAN+rVV10 in our DFT code relaxed, mostly from a learned potential's proposal. Each element's binding energies are tied to one measured line, so the functionals' agreement on their size shows little, and it's their changes between members that test them. The runs have a frozen core, and on our test molecules r²SCAN's 2p shifts of Al, Si, P and S were on average 6 to 7% larger than all-electron PySCF's, by up to 0.6 eV, and some metals' were off by as large a share or more. A small shift whose initial- and final-state parts nearly cancel can be off by a larger one. A member with unlike atoms of an element gives the sort that its note names. Unless the quantity names an element, that atom can be of another element from one member to the next, as the one that binds comes first. Outside metals each face has its own zero, its vacuum level, so a change of binding energy between faces includes that of their potentials, and spectra wouldn't show it as it stands. Members can differ in their site and coverage, and their own records have the known errors."], "members": [{"member": "amorphous Al₂O₃ with 7.2 OH per nm²", "note": "1s of N in Ta(NMe2)5, bonded to 2 C and Ta, and to Al of the surface; counted from free Ta(NMe2)5's N bonded to 2 C and Ta (the mean of 5 such atoms, at 402.88 eV in r²SCAN, which lie from 402.74 to 403.32); its own record has a doubt; its sort is unchecked against measurements", "HSE06": 0.27, "PBEsol": 0.18}, {"member": "amorphous SiO₂ with 4.1 OH per nm²", "note": "1s of N in Ta(NMe2)5 (which has no bond to the surface), bonded to 2 C and Ta; the mean of 4 at -0.03 and 1 at 0.38 in r²SCAN; counted from free Ta(NMe2)5's N bonded to 2 C and Ta (the mean of 4 such atoms, at 402.77 eV in r²SCAN, which lie from 402.74 to 402.81) and free Ta(NMe2)5's N bonded to 2 C and Ta (the one at 403.32 eV in r²SCAN, 1.45, 1.45 and 1.98 Å from its heavy neighbours); its sort is unchecked against measurements", "r²SCAN": 0.06, "HSE06": 0.03, "PBEsol": 0.02}, {"member": "amorphous InGaZnO₄ with 6.9 OH per nm²", "note": "1s of N in Ta(NMe2)5, bonded to 2 C and Ta, and to Ga of the surface; counted from free Ta(NMe2)5's N bonded to 2 C and Ta (the mean of 5 such atoms, at 402.88 eV in r²SCAN, which lie from 402.74 to 403.32); its sort is unchecked against measurements", "r²SCAN": 0.08, "HSE06": 0.13, "PBEsol": 0.02}, {"member": "amorphous HfO₂ with 6.7 OH per nm²", "note": "1s of N in Ta(NMe2)5, bonded to 2 C and Ta, and to Hf of the surface; counted from free Ta(NMe2)5's N bonded to 2 C and Ta (the mean of 5 such atoms, at 402.88 eV in r²SCAN, which lie from 402.74 to 403.32); its sort is unchecked against measurements", "r²SCAN": -0.29, "HSE06": -0.22, "PBEsol": -0.36}]}, {"quantity": "C 1s binding energy from the clean face's vacuum level, in eV", "methods_and_checks": ["Plane-wave PAW DFT in VASP 6.6.1, as the difference of total energies with and without a core hole, corrected on a surface for the hole's periodic images. Each functional takes the same structure, which r²SCAN+rVV10 in our DFT code relaxed, mostly from a learned potential's proposal. Each element's binding energies are tied to one measured line, so the functionals' agreement on their size shows little, and it's their changes between members that test them. The runs have a frozen core, and on our test molecules r²SCAN's 2p shifts of Al, Si, P and S were on average 6 to 7% larger than all-electron PySCF's, by up to 0.6 eV, and some metals' were off by as large a share or more. A small shift whose initial- and final-state parts nearly cancel can be off by a larger one. A member with unlike atoms of an element gives the sort that its note names. Unless the quantity names an element, that atom can be of another element from one member to the next, as the one that binds comes first. Outside metals each face has its own zero, its vacuum level, so a change of binding energy between faces includes that of their potentials, and spectra wouldn't show it as it stands. Members can differ in their site and coverage, and their own records have the known errors."], "members": [{"member": "amorphous Al₂O₃ with 7.2 OH per nm²", "note": "1s of C in Ta(NMe2)5, bonded to 3 H and N; its own record has a doubt; its sort is unchecked against measurements", "r²SCAN": 290.3, "HSE06": 290.32, "PBEsol": 290.24}, {"member": "amorphous SiO₂ with 4.1 OH per nm²", "note": "1s of C in Ta(NMe2)5 (which has no bond to the surface), bonded to 3 H and N; its sort is unchecked against measurements", "r²SCAN": 290.55, "HSE06": 290.56, "PBEsol": 290.49}, {"member": "amorphous InGaZnO₄ with 6.9 OH per nm²", "note": "1s of C in Ta(NMe2)5, bonded to 3 H and N; its sort is unchecked against measurements", "r²SCAN": 289.9, "HSE06": 289.98, "PBEsol": 289.76}, {"member": "amorphous HfO₂ with 6.7 OH per nm²", "note": "1s of C in Ta(NMe2)5, bonded to 3 H and N; its sort is unchecked against measurements", "r²SCAN": 290.0, "HSE06": 290.08, "PBEsol": 289.92}], "agreement": {"margin": 0.1, "all methods": {"on_each_member's_sign": {"agree": 4, "disagree": 0}, "on_each_pair's_order": {"agree": 5, "disagree": 0, "too_close_to_tell": 1}}, "HSE06 against r²SCAN": {"on_each_member's_sign": {"agree": 4, "disagree": 0}, "on_each_pair's_order": {"agree": 5, "disagree": 0, "too_close_to_tell": 1}, "mean_difference": 0.0475, "mean_absolute_difference_as_percent_of_the_mean_size": 0.0, "mean_absolute_difference_in_changes_between_members_as_percent_of_their_mean_size": 12.0}, "PBEsol against r²SCAN": {"on_each_member's_sign": {"agree": 4, "disagree": 0}, "on_each_pair's_order": {"agree": 5, "disagree": 0, "too_close_to_tell": 1}, "mean_difference": -0.085, "mean_absolute_difference_as_percent_of_the_mean_size": 0.0, "mean_absolute_difference_in_changes_between_members_as_percent_of_their_mean_size": 11.6}}}, {"quantity": "shift from free Ta(NMe2)5's C bonded to 3 H and N, in eV", "methods_and_checks": ["Plane-wave PAW DFT in VASP 6.6.1, as the difference of total energies with and without a core hole, corrected on a surface for the hole's periodic images. Each functional takes the same structure, which r²SCAN+rVV10 in our DFT code relaxed, mostly from a learned potential's proposal. Each element's binding energies are tied to one measured line, so the functionals' agreement on their size shows little, and it's their changes between members that test them. The runs have a frozen core, and on our test molecules r²SCAN's 2p shifts of Al, Si, P and S were on average 6 to 7% larger than all-electron PySCF's, by up to 0.6 eV, and some metals' were off by as large a share or more. A small shift whose initial- and final-state parts nearly cancel can be off by a larger one. A member with unlike atoms of an element gives the sort that its note names. Unless the quantity names an element, that atom can be of another element from one member to the next, as the one that binds comes first. Outside metals each face has its own zero, its vacuum level, so a change of binding energy between faces includes that of their potentials, and spectra wouldn't show it as it stands. Members can differ in their site and coverage, and their own records have the known errors."], "members": [{"member": "amorphous Al₂O₃ with 7.2 OH per nm²", "note": "1s of C in Ta(NMe2)5, bonded to 3 H and N; counted from free Ta(NMe2)5's C bonded to 3 H and N; its own record has a doubt; its sort is unchecked against measurements", "r²SCAN": -0.37, "HSE06": -0.37, "PBEsol": -0.41}, {"member": "amorphous SiO₂ with 4.1 OH per nm²", "note": "1s of C in Ta(NMe2)5 (which has no bond to the surface), bonded to 3 H and N; counted from free Ta(NMe2)5's C bonded to 3 H and N; its sort is unchecked against measurements. Of its like atoms that share a line, only the one with the hole gives the shift. They differ in the gas, so a step to another member can include a change of atom.", "r²SCAN": -0.05, "HSE06": -0.05, "PBEsol": -0.08}, {"member": "amorphous InGaZnO₄ with 6.9 OH per nm²", "note": "1s of C in Ta(NMe2)5, bonded to 3 H and N; counted from free Ta(NMe2)5's C bonded to 3 H and N; its sort is unchecked against measurements", "r²SCAN": -0.77, "HSE06": -0.71, "PBEsol": -0.88}, {"member": "amorphous HfO₂ with 6.7 OH per nm²", "note": "1s of C in Ta(NMe2)5, bonded to 3 H and N; counted from free Ta(NMe2)5's C bonded to 3 H and N; its sort is unchecked against measurements", "r²SCAN": -0.67, "HSE06": -0.61, "PBEsol": -0.73}], "agreement": {"margin": 0.1, "all methods": {"on_each_member's_sign": {"agree": 3, "disagree": 0, "too_close_to_tell": 1}, "on_each_pair's_order": {"agree": 5, "disagree": 0, "too_close_to_tell": 1}}, "HSE06 against r²SCAN": {"on_each_member's_sign": {"agree": 3, "disagree": 0, "too_close_to_tell": 1}, "on_each_pair's_order": {"agree": 5, "disagree": 0, "too_close_to_tell": 1}, "mean_difference": 0.03, "mean_absolute_difference_as_percent_of_the_mean_size": 6.5, "mean_absolute_difference_in_changes_between_members_as_percent_of_their_mean_size": 9.8}, "PBEsol against r²SCAN": {"on_each_member's_sign": {"agree": 3, "disagree": 0, "too_close_to_tell": 1}, "on_each_pair's_order": {"agree": 5, "disagree": 0, "too_close_to_tell": 1}, "mean_difference": -0.06, "mean_absolute_difference_as_percent_of_the_mean_size": 12.9, "mean_absolute_difference_in_changes_between_members_as_percent_of_their_mean_size": 10.6}}}, {"quantity": "shift from the substrate's own line, of a surface atom that the species has changed, in eV", "methods_and_checks": ["Plane-wave PAW DFT in VASP 6.6.1, as the difference of total energies with and without a core hole, corrected on a surface for the hole's periodic images. Each functional takes the same structure, which r²SCAN+rVV10 in our DFT code relaxed, mostly from a learned potential's proposal. Each element's binding energies are tied to one measured line, so the functionals' agreement on their size shows little, and it's their changes between members that test them. The runs have a frozen core, and on our test molecules r²SCAN's 2p shifts of Al, Si, P and S were on average 6 to 7% larger than all-electron PySCF's, by up to 0.6 eV, and some metals' were off by as large a share or more. A small shift whose initial- and final-state parts nearly cancel can be off by a larger one. A member with unlike atoms of an element gives the sort that its note names. Unless the quantity names an element, that atom can be of another element from one member to the next, as the one that binds comes first. Outside metals each face has its own zero, its vacuum level, so a change of binding energy between faces includes that of their potentials, and spectra wouldn't show it as it stands. Members can differ in their site and coverage, and their own records have the known errors."], "members": [{"member": "amorphous Al₂O₃ with 7.2 OH per nm²", "note": "2p3/2 of surface Al bonded to 4 O, and to N of the species; its own record has a doubt; its sort is unchecked against measurements", "r²SCAN": 0.18, "HSE06": 0.2, "PBEsol": 0.16}, {"member": "amorphous InGaZnO₄ with 6.9 OH per nm²", "note": "1s of surface O bonded to H and Ga, and to Ta of the species; its sort is unchecked against measurements", "r²SCAN": 1.67, "HSE06": 1.71, "PBEsol": 1.49}, {"member": "amorphous HfO₂ with 6.7 OH per nm²", "note": "4f7/2 of surface Hf bonded to 6 O, and to N of the species; its sort is unchecked against measurements", "r²SCAN": 0.54, "HSE06": 0.61, "PBEsol": 0.46}], "agreement": {"margin": 0.1, "all methods": {"on_each_member's_sign": {"agree": 3, "disagree": 0}, "on_each_pair's_order": {"agree": 3, "disagree": 0}}, "HSE06 against r²SCAN": {"on_each_member's_sign": {"agree": 3, "disagree": 0}, "on_each_pair's_order": {"agree": 3, "disagree": 0}, "mean_difference": 0.0433, "mean_absolute_difference_as_percent_of_the_mean_size": 5.4, "mean_absolute_difference_in_changes_between_members_as_percent_of_their_mean_size": 3.4}, "PBEsol against r²SCAN": {"on_each_member's_sign": {"agree": 3, "disagree": 0}, "on_each_pair's_order": {"agree": 3, "disagree": 0}, "mean_difference": -0.0933, "mean_absolute_difference_as_percent_of_the_mean_size": 11.7, "mean_absolute_difference_in_changes_between_members_as_percent_of_their_mean_size": 10.7}}}]}